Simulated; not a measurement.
{"formula": "NaCe2Ag3S6", "space_group": "C2/m", "property": "electric field gradients and quadrupole couplings", "method": {"name": "r²SCAN", "program": "dft", "known_error": "In our tests on 74 crystals, 83 quadrupole couplings of various elements lay typically 10% from the measured ones, and within 25% four times in five, though small ones can be far off."}, "notes": ["The gradients are for atoms at rest. Vzz is the tensor's principal value of largest size. A coupling is the size of eQVzz/h, for the isotope's tabulated quadrupole moment Q (Stone, IAEA, INDC(NDS)-0833, 2021). A site's number counts its element's sites in the structure's order.", "Spin–orbit coupling is left out, which can move the gradients at and beside Ce. In our tests it moved some heavy elements' by next to nothing, and Bi's in Bi₂Se₃ by over half.", "The remaining notes are on the crystal's structure and ground state.", "r²SCAN leaves the 4f electron of trivalent Ce at the Fermi level, which can make an insulator a metal. A partly filled 4f shell has several states in r²SCAN, and a calculation can end in one that is up to 0.1 eV per atom above the lowest.", "r²SCAN puts Cu's and Ag's filled d levels too high, so such a compound's gap is typically 0.6 to 1.1 eV too narrow, and can close."], "caution": "The crystal's structure or ground state is in some doubt; see the notes after the results.", "values": {"sites": {"Na": {"Vzz_1e21_V_per_m2": 0.27, "asymmetry": 0.66, "Vzz_axis": "at 51° to its shortest bond (to S)", "isotope": "23Na", "quadrupole_coupling_size_MHz": 0.67, "highest_NQR_line_MHz": 0.358}, "Ag1": {"Vzz_1e21_V_per_m2": 1.65, "asymmetry": 0.3}, "Ag2": {"Vzz_1e21_V_per_m2": -11.1, "asymmetry": 0.02}, "Ce": {"Vzz_1e21_V_per_m2": null}, "S1": {"Vzz_1e21_V_per_m2": 2.33, "asymmetry": 0.51, "isotope": "33S", "quadrupole_coupling_size_MHz": 3.91, "highest_NQR_line_MHz": 2.04}, "S2": {"Vzz_1e21_V_per_m2": 1.42, "asymmetry": 0.01, "isotope": "33S", "quadrupole_coupling_size_MHz": 2.38, "highest_NQR_line_MHz": 1.19}, "S3": {"Vzz_1e21_V_per_m2": -1.64, "asymmetry": 0.6, "isotope": "33S", "quadrupole_coupling_size_MHz": 2.75, "highest_NQR_line_MHz": 1.46}}}, "structure": {"cell": {"a": 16.037, "b": 4.146, "c": 7.96, "beta": 98.66}, "sites": [["Na", "2a", 0, 0, 0], ["Ag", "2c", 0, 0, 0.5], ["Ag", "4i", 0.3375, 0, 0.147], ["Ce", "4i", 0.342, 0, 0.6745], ["S", "4i", 0.1677, 0, 0.5591], ["S", "4i", 0.176, 0, 0.1054], ["S", "4i", 0.4941, 0, 0.2542]], "relaxed_in": "r²SCAN", "starting_structure": "a calculated one from the Alexandria database"}, "ground_state": {"method": "r²SCAN", "program": "dft", "energy_above_hull_meV_per_atom": 48, "magnetic_order": "none"}, "notes_on_the_results": {"notes": ["In 10²¹ V/m², Vzz comes out as +8.82 (asymmetry 0.07) at Ce. That isn't given as a value, since the f shell may be partly filled, and this calculation can't be relied on for which of its orbitals are filled.", "The remaining notes are on the crystal's structure and ground state.", "Its Ce comes out tetravalent, with no moment, which is doubtful in a compound without N, O, F or Cl: in our tests Ce was trivalent in all 30 such compounds that had a gap and a measured structure, though most of their formulas ask for that. So the real crystal, if it exists, may have moments on Ce, and then a narrower gap or none, whatever the method's usual error."]}, "run_times": {"this_property": ["r²SCAN single point with electric field gradients (12 atoms, 162 k-points): 2.0 min on 4 vCPUs (Intel Xeon)."]}}